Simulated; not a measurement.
{"formula": "Y2MnCoSi2C", "space_group": "Cm", "property": "magnetic moments under pressure", "method": {"name": "r²SCAN, from cells of slightly less and more volume with the shape and atoms relaxed, at 0 K", "program": "dft", "known_error": "In our tests of r²SCAN on three strongly magnetic metals, the net moment's fall with pressure was within 12% of the measured one in two of them, but three times too small in YFe₂, and in 29 crystals whose d ln m/d ln V was 1 or more, another meta-GGA found no magnetic order in half, and typically differed by a factor of two in the rest."}, "notes": ["The remaining notes are on the crystal's structure and ground state.", "r²SCAN puts the magnetic metals Cr, Fe and Co too low in energy beside many of their compounds, so one that has been made can seem unstable, most of all where that element is among its competing phases.", "r²SCAN can give a metal moments that are too large, or that the real one lacks, and can choose the wrong order."], "values": {"log_moment_slope_with_log_volume": 4.08, "hydrostatic_bulk_modulus_GPa": 112}, "structure": {"cell": {"a": 10.651, "b": 3.894, "c": 6.822, "beta": 129.11}, "sites": [["Y", "2a", 0, 0, 0], ["Y", "2a", 0.1281, 0, 0.5897], ["Mn", "2a", 0.3651, 0, 0.2028], ["Co", "2a", 0.7659, 0, 0.3865], ["Si", "2a", 0.4076, 0, 0.5892], ["Si", "2a", 0.7091, 0, -0.0087], ["C", "2a", 0.5658, 0, 0.2949]], "relaxed_in": "r²SCAN", "starting_structure": "a calculated one from the Open Quantum Materials Database"}, "ground_state": {"method": "r²SCAN", "program": "dft", "energy_above_hull_meV_per_atom": 5, "magnetic_order": "antiferromagnetic"}, "notes_on_the_results": {"notes": ["With 2% less and more volume (steps of 0.02 in ln V), and the shape and atoms relaxed, in the same magnetic order, the pressure changes by +2.33 and −2.15 GPa, which is a bulk modulus of 112 GPa. Each 1% of volume changes a by 0.37%, b by 0.23% and c by 0.36%, and the angles too.", "The integral of the spin density's size, which is 0.54 μB per atom, changes by −8.57% when squeezed and by +7.77% when stretched, so d ln m/d ln V is 4.08."]}, "run_times": {"this_property": ["r²SCAN relaxation in a fixed cell, 7 runs (14 atoms, 480 k-points, spin-polarised): from 45 s (2 steps) to 86 s (5 steps) on 16 vCPUs (AMD EPYC), summing to 7.6 min."]}}